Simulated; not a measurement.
{"formula": "VRu5Ga4", "space_group": "P4/mmm", "property": "Bader charges", "method": {"name": "r²SCAN, with Bader's analysis of the density", "program": "our DFT code", "known_error": "In our tests on over 100 crystals, our DFT code's and VASP's mean charges of an element differed by 0.01 e in the median, and by about 0.3 e at most, in perchlorates, where our DFT code's match a calculation with all the electrons."}, "notes": ["Sites are numbered by element in the order of the structure's list, and are given only where an element's atoms differ by 0.05 e or more.", "A Bader charge is not an oxidation state: in a salt it's usually smaller, and in an alloy it also counts how the atoms share the space.", "Our own script averages the atoms' charges, and gives any maximum of the density on a bond between two like atoms of a non-metal or metalloid to those atoms.", "Electrons between the atoms, as in an electride, count as an atom's unless the density has a maximum there."], "structure": {"cell": {"a": 3.003, "c": 14.919}, "sites": [["V", "1a", 0, 0, 0], ["Ru", "1d", 0.5, 0.5, 0.5], ["Ru", "2h", 0.5, 0.5, 0.0963], ["Ru", "2h", 0.5, 0.5, 0.2974], ["Ga", "2g", 0, 0, 0.2012], ["Ga", "2g", 0, 0, 0.3997]], "relaxed_in": "r²SCAN", "starting_structure": "a calculated one from the Alexandria database"}, "values": {"mean_charges_e": {"V": 1.22, "Ru": -0.67, "Ga": 0.54}, "charges_of_unlike_sites_e": {"Ru1": -0.59, "Ru2": -0.8, "Ru3": -0.59, "Ga1": 0.51, "Ga2": 0.56}, "mean_basin_volumes_Å3": {"V": 8.9, "Ru": 16.4, "Ga": 10.9}}, "ground_state": {"method": "r²SCAN", "program": "our DFT code", "energy_above_hull_meV_per_atom": 33, "magnetic_order": "none"}, "run_times": {"this_property": ["Our DFT code, r²SCAN single point with Bader charges (10 atoms, 676 k-points): 34 s on 4 vCPUs (AMD EPYC)."]}}